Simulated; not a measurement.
{"formula": "CaLa2BiO6", "space_group": "R3", "property": "a calculation that gave no result", "of": {"calculation": "magnetocrystalline anisotropy", "settings": {"functional": "r2SCAN", "self-consistent": false}}, "method": {"name": "magnetocrystalline anisotropy, for the crystal as relaxed in r²SCAN", "program": "dft"}, "notes": ["The remaining notes are on the crystal's structure and ground state.", "r²SCAN can choose the wrong magnetic order, or give one to a crystal that really has none."], "caution": "The crystal's structure or ground state is in some doubt; see the notes after the results.", "structure": {"cell": {"a": 6.061, "c": 15.104}, "sites": [["Ca", "3a", 0, 0, 0], ["La", "3a", 0, 0, 0.2275], ["La", "3a", 0, 0, 0.7276], ["Bi", "3a", 0, 0, 0.5043], ["O", "9b", 0.0239, 0.7328, 0.6024], ["O", "9b", 0.0293, 0.3048, 0.1062]], "relaxed_in": "r²SCAN", "starting_structure": "a calculated one from the Alexandria database"}, "ground_state": {"method": "r²SCAN", "program": "dft", "energy_above_hull_meV_per_atom": 97, "magnetic_order": "antiferromagnetic", "kind_of_order_is_decided_in_this_method": false}, "notes_on_the_results": {"notes": ["The anisotropy is not settled, since the spins' response to spin–orbit coupling could not be solved in second variation. Self-consistent runs, which don't need that response, weren't made.", "The remaining notes are on the crystal's structure and ground state.", "The magnetic order is undecided, since the lowest states are too close to rank with confidence.", "The gap depends on the order: in r²SCAN and on the same k-points, another state, with a net moment of 1.0 μB per formula unit, has a gap that is 0.27 eV narrower.", "Where a spin is spread over several atoms, as here, the gap in r²SCAN was typically about half of HSE06's in our tests.", "By the formula's charges, its Bi has a partly filled s shell, so in the real crystal those ions may split into two valences, and have no moments. In our tests the lowest forms of BaBiO₃, SrBiO₃ and BiO₂ had two Bi sites and no moments."]}, "run_times": {"this_calculation": ["r²SCAN single point with force-theorem magnetic anisotropy, stopped by an error (20 atoms, 49 k-points, spin-polarised): 61 s on 16 vCPUs (Intel Xeon).", "r²SCAN single point (20 atoms, 49 k-points, spin-polarised): 30 s on 4 vCPUs (Intel Xeon).", "pymatgen, Ewald sums of magnetic dipoles: 1 s on 4 vCPUs (AMD EPYC).", "Together these used 18 vCPU-minutes."]}}